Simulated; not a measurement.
{"formula": "Sr2Au4Ga3Sn", "space_group": "P-4m2", "property": "Mössbauer parameters", "of": {"nucleus": "119Sn"}, "method": {"name": "r²SCAN", "program": "dft", "known_error": "In our tests its isomer shifts missed 27 measured ones by 0.12 mm/s on average, and its splittings were typically a quarter off, and too large for tin(II)."}, "notes": ["The parameters are for atoms at rest. Velocities are for the γ ray of 23.87 keV. The splitting has the sign of eQVzz, for the excited level's tabulated quadrupole moment Q of −132 mb (Stone, IAEA, INDC(NDS)-0833, 2021).", "The isomer shift is against CaSnO₃ or SnO₂, from the density at the nucleus by a straight line that is fitted to the measured shifts of 27 sites. How well it ranks similar crystals hasn't been tested.", "Spin–orbit coupling is left out, which can move the gradients at and beside Au and Sn. In our tests it moved some heavy elements' by next to nothing, and Bi's in Bi₂Se₃ by over half."], "structure": {"cell": {"a": 4.547, "c": 10.776}, "sites": [["Sr", "2g", 0, 0.5, 0.2424], ["Au", "1a", 0, 0, 0], ["Au", "1b", 0.5, 0.5, 0], ["Au", "2g", 0, 0.5, 0.6443], ["Ga", "1c", 0.5, 0.5, 0.5], ["Ga", "2g", 0, 0.5, 0.8809], ["Sn", "1d", 0, 0, 0.5]], "relaxed_in": "r²SCAN", "starting_structure": "a calculated one from the Alexandria database"}, "values": {"sites": {"Sn": {"isomer_shift_mm_per_s": 1.96, "quadrupole_splitting_mm_per_s": 0.89, "Vzz_1e21_V_per_m2": -10.7, "asymmetry": 0, "Vzz_axis": "along c"}}}, "ground_state": {"method": "r²SCAN", "program": "dft", "energy_above_hull_meV_per_atom": 4, "magnetic_order": "none"}, "notes_on_the_results": {"notes": ["By Löwdin's projections, Sn's valence shell holds 1.41 s and 2.79 p electrons, of which the p orbital along the axis of Vzz holds 1.06 electrons, and the two across it 0.87 each on average. These counts move charge from anions to cations, so they compare only between sites with like neighbours, and to about 0.03 electron. In our tests an imbalance of under 0.2 electron followed the gradient poorly. In a few test crystals an s electron was worth about +3.6 mm/s of shift, and a p electron −0.4."]}, "run_times": {"this_property": ["r²SCAN single point with electric field gradients (10 atoms, 1,800 k-points): 31 s on 16 vCPUs (AMD EPYC).", "r²SCAN single point with electric field gradients (10 atoms, 784 k-points): 74 s on 4 vCPUs (AMD EPYC).", "r²SCAN single point (10 atoms, 384 k-points): 49 s on 4 vCPUs (AMD EPYC).", "Together these used 16 vCPU-minutes."]}}